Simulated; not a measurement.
{"layers_of": "NH2", "formula": "H2N", "series": "Only the coverage changes.", "face": "tetragonal MoSi₂(110)", "about": "Part of a network of reactions for the thermal atomic layer deposition of MoSi2 on itself. The slab was cut from the crystal at rev-vdW-DF2's lattice (a = 3.215, c = 7.867 Å), and is 6.8 Å thick, with its lowest 50% of atoms held and Mo and Si outermost. In rev-vdW-DF2 its surface energy is 8% above that of the lowest face that was tried, (112), at chemical potentials midway between those of the film's equilibria with its two neighbouring solids. In rev-vdW-DF2's tests of this slab with Cl, CO and an adatom, a finer k-mesh than the energies' moved an energy of adsorption by up to 0.005 eV (0.2%), a wider cell (where the site was the same) by 0.007 eV (0.3%), and more held layers by 0.04 eV (2.1%), where the percentages are of those energies' mean size. The film is taken to be this form of the crystal, though it may grow in another, or be amorphous.", "method": "Plane-wave PAW DFT in our DFT code. rev-vdW-DF2 made the structures and vibrations, from starts that learned potentials proposed, and r²SCAN+rVV10, optB88-vdW and RPBE are single points on those structures. optB88-vdW is close kin to rev-vdW-DF2, so their agreement shows little. RPBE has no dispersion, so it binds large fragments too weakly, to the slab and to each other. A star marks what is adsorbed. Energies are electronic, with no zero-point energy unless they say so. PET-MAD ran with D3 dispersion. The slab is Mo28Si56, with its lowest 42 atoms held, in a cell of 1.25 nm² by 22.5 Å, with a dipole correction. Its k-mesh is 2×2 shifted for structures and 3×3 for energies, which are extrapolated from a Gaussian smearing of 0.2 eV. Each energy had a search for lower electronic states. rev-vdW-DF2's also tested for a magnet, and the other methods have spin only where it found one. Each layer is the lowest that was found with every copy whole and touching the slab, and with no atom of the slab over about 1.8 Å from its site. It has to repeat with the cell, so an order that doesn't fit is missed. Copies may not come within bonding distance, of about 1.25 single bonds, except by metal, Si or B atoms, or as bare P. Nothing here tests a layer against breaking up, or against a compound of the film.", "known_errors": ["Against 9 binding energies of H, O and small molecules on Ru, Rh and Ir, derived from measurements, the mean absolute error was 0.33 eV (29% of the mean size) in rev-vdW-DF2, 0.49 (43%) in r²SCAN+rVV10, 0.33 (29%) in optB88-vdW and 0.29 (25%) in RPBE. In rev-vdW-DF2, all of them were too strong. RPBE's error is mostly that of NH₃ and two alkanes, which it binds too weakly or not at all. In rev-vdW-DF2, 7 differences between them of over 0.2 eV (0.61 on average) were 25% off, and 100% had the right sign. So rev-vdW-DF2 missed our pass mark (0.2 eV and 25%, with differences under 50% off and 85% right in sign). Trends between faces are barely tested. No measured case had a halogen, a precursor or a large ligand, or was on Mo or a compound.", "Against the 7 densest layers seen in vacuum on Ru and Rh, the mean absolute error was 0.10 of a layer (17% of the mean size) in rev-vdW-DF2, 0.14 (23%) in r²SCAN+rVV10, 0.10 (17%) in optB88-vdW and 0.08 (14%) in RPBE. Ours end where one more molecule binds by under 30 kT, partly at assumed temperatures, and Cl's and Br's were 56% and 31% too dense in rev-vdW-DF2, though slow sticking may limit the measured ones. Against 2 measured falls of binding with coverage on Ru, the mean absolute error was 0.18 eV (41% of the mean size) in rev-vdW-DF2, 0.15 (34%) in r²SCAN+rVV10, 0.18 (40%) in optB88-vdW and 0.07 (16%) in RPBE. So rev-vdW-DF2 met our pass mark (20% in the layers, and 0.2 eV and 50% in the falls). No measured case was of a large ligand, or on Mo or a compound.", "For 42 random fragments and faces, a search twice as long from another seed differed by 0.010 eV a copy on average over 216 counts (4% of their mean change with coverage), and 0.24 at worst, where no atom of the slab had moved by over 0.8 Å. Where one had, it was 0.037 eV a copy on average over 69 counts (11% of their mean change with coverage), and 0.23 at worst.", "In 54 random cases with no spin in the narrower cells, VASP's r²SCAN+rVV10 gave the changes in a copy's mean energy with coverage within 0.011 eV of this program's on average (2.4% of their mean size), and 0.05 eV at worst."], "search": "At each count the learned potential PET-MAD began 64 to 112 relaxations, of ordered and random arrangements and of changes to the lowest. Another learned potential also ranked the lowest, with short anneals. DFT relaxed up to 4 of each count, and a lower one may exist.", "reaction": "NH3(g) → NH2* + 0.5 H2(g)", "how_to_read": "A further copy's energy is the mean for those added since the row before. Structures have z from the clean slab's highest atom. Distances between copies leave out H. Only the last listed copy vibrates, with everything else still, and it needn't be a typical one.", "clean_face_in_rev-vdW-DF2": {"sides_Å": [[12.02, 0.0], [-6.0, 10.42]], "repeats_of_its_smallest_cell": 7, "work_function_eV": 4.45, "highest_atoms_Å": "Si -1.30 7.20 -2.26; Si -4.73 10.17 -2.26; Si 2.13 4.22 -2.26; Si 2.99 8.68 -2.26; Si 5.56 1.24 -2.26; Si 6.42 5.71 -2.26; Si 9.86 2.73 -2.26; Si 0.45 9.17 -2.26; Si 3.02 1.73 -2.26; Si 3.88 6.20 -2.26; Si 10.75 0.25 -2.26; Si 7.31 3.22 -2.26; Si -3.84 7.69 -2.26; Si -0.41 4.71 -2.26; Mo -2.14 9.67 -2.31; Mo 0.43 2.23 -2.31; Mo 1.29 6.70 -2.31; Mo 8.16 0.74 -2.31; Mo 4.72 3.72 -2.31; Mo 5.58 8.19 -2.31; Mo -3.00 5.21 -2.31; Si -0.90 9.43 0.00; Si 1.68 1.99 0.00; Si 2.54 6.45 0.00; Si 9.40 0.50 0.00; Si 5.97 3.48 0.00; Si 6.83 7.94 0.00; Si -1.76 4.97 0.00; Si 0.04 6.94 0.00; Si -3.39 9.92 0.00; Si 3.48 3.96 0.00; Si 4.34 8.43 0.00; Si 6.91 0.99 0.00; Si 7.77 5.45 0.00; Si -0.82 2.48 0.00; Mo -2.57 7.44 -0.11; Mo 0.00 0.00 -0.11; Mo 0.86 4.46 -0.11; Mo 1.72 8.93 -0.11; Mo 4.29 1.49 -0.11; Mo 5.15 5.95 -0.11; Mo 8.59 2.98 -0.11"}, "layers": [{"copies": 1, "per_nm²": 0.8, "each_further_copy_eV": {"rev-vdW-DF2": -0.89, "r²SCAN+rVV10": -0.91, "optB88-vdW": -0.91, "RPBE": -0.36, "range": "0.55 eV, 72% of their mean size (0.02 eV without RPBE)", "signs": "agree"}, "in_rev-vdW-DF2": {"copies_by_their_bonds": {"N to 1 Mo and 1 Si": 1}, "bonds_to_the_slab_Å": {"N–Mo": "2.31", "N–Si": "1.85"}, "mean_bader_charge_e": -0.7, "work_function_eV": 4.15, "largest_move_of_a_slab_atom_Å": 0.23, "the_last_copy's_wavenumbers_cm-1": "253 286 503 669 754 798 1492 3292 3397", "structure_Å": "N -0.19 3.24 1.62; H 0.40 2.67 2.25; H -0.86 3.78 2.18"}}, {"copies": 4, "per_nm²": 3.2, "each_further_copy_eV": {"rev-vdW-DF2": -0.73, "r²SCAN+rVV10": -0.73, "optB88-vdW": -0.74, "RPBE": -0.21, "range": "0.53 eV, 88% of their mean size (0.01 eV without RPBE)", "signs": "agree"}, "mean_of_all_copies_eV": {"rev-vdW-DF2": -0.77, "r²SCAN+rVV10": -0.77, "optB88-vdW": -0.78, "RPBE": -0.25}, "in_rev-vdW-DF2": {"copies_by_their_bonds": {"N to 1 Mo and 1 Si": 4}, "bonds_to_the_slab_Å": {"N–Mo": "2.33 to 2.34", "N–Si": "1.84 to 1.85"}, "to_the_nearest_other_copy_Å": "3.30 to 4.55", "mean_bader_charge_e": -0.71, "work_function_eV": 3.38, "largest_move_of_a_slab_atom_Å": 0.23, "the_last_copy's_wavenumbers_cm-1": "235 276 515 655 723 773 1484 3294 3399", "structure_Å": "N 5.02 9.17 1.64; H 5.61 8.60 2.26; H 4.35 9.71 2.20; N 3.22 0.22 1.67; H 2.55 0.77 2.23; H 3.81 -0.34 2.29; N 0.72 7.68 1.64; H 1.31 7.11 2.26; H 0.06 8.24 2.20; N 5.36 2.74 1.66; H 4.78 3.32 2.27; H 6.04 2.21 2.22"}}, {"copies": 7, "per_nm²": 5.6, "each_further_copy_eV": {"rev-vdW-DF2": -0.48, "r²SCAN+rVV10": -0.37, "optB88-vdW": -0.54, "RPBE": 0.02, "range": "0.56 eV, 159% of their mean size (0.17 eV without RPBE)", "signs": "too near zero to tell"}, "mean_of_all_copies_eV": {"rev-vdW-DF2": -0.64, "r²SCAN+rVV10": -0.6, "optB88-vdW": -0.68, "RPBE": -0.13}, "in_rev-vdW-DF2": {"copies_by_their_bonds": {"N to 1 Mo and 1 Si": 7}, "bonds_to_the_slab_Å": {"N–Mo": "2.38", "N–Si": "1.86"}, "to_the_nearest_other_copy_Å": "4.54", "mean_bader_charge_e": -0.73, "work_function_eV": 2.97, "largest_move_of_a_slab_atom_Å": 0.29, "the_last_copy's_wavenumbers_cm-1": "229 244 485 623 676 761 1484 3315 3424", "structure_Å": "N 7.59 1.81 1.75; H 8.20 1.26 2.36; H 6.96 2.38 2.31; N 4.16 4.78 1.75; H 3.53 5.36 2.31; H 4.77 4.23 2.36; N 3.30 0.32 1.75; H 3.91 -0.23 2.36; H 2.67 0.90 2.31; N 5.02 9.25 1.75; H 5.63 8.70 2.36; H 4.38 9.82 2.31; N -3.56 6.27 1.75; H -2.96 5.72 2.36; H -4.20 6.84 2.31; N -0.13 3.29 1.75; H 0.48 2.75 2.36; H -0.77 3.87 2.31; N 0.73 7.76 1.75; H 1.34 7.21 2.36; H 0.10 8.34 2.31"}}, {"copies": 9, "per_nm²": 7.2, "each_further_copy_eV": {"rev-vdW-DF2": -0.44, "r²SCAN+rVV10": -0.56, "optB88-vdW": -0.45, "RPBE": 0.15, "range": "0.71 eV, 178% of their mean size (0.12 eV without RPBE)", "signs": "differ, but only by RPBE's"}, "mean_of_all_copies_eV": {"rev-vdW-DF2": -0.6, "r²SCAN+rVV10": -0.59, "optB88-vdW": -0.63, "RPBE": -0.07}, "in_rev-vdW-DF2": {"copies_by_their_bonds": {"N to 1 Mo and 1 Si": 8, "N to 1 Mo": 1}, "bonds_to_the_slab_Å": {"N–Mo": "2.13 to 2.40", "N–Si": "1.84 to 1.88"}, "to_the_nearest_other_copy_Å": "3.14 to 3.40", "mean_bader_charge_e": -0.7, "work_function_eV": 2.73, "largest_move_of_a_slab_atom_Å": 0.27, "the_last_copy_is_bonded": "N to 1 Mo and 1 Si", "the_last_copy's_wavenumbers_cm-1": "230 305 513 667 722 779 1500 3284 3403", "structure_Å": "N -0.14 3.20 1.64; H 0.42 2.55 2.21; H -0.76 3.73 2.25; N 6.06 7.20 1.73; H 5.45 7.82 2.27; H 6.64 6.65 2.37; N 2.75 10.09 1.73; H 2.15 10.62 2.37; H 3.44 9.55 2.27; N 1.95 5.66 1.72; H 1.37 6.19 2.39; H 2.64 5.09 2.22; N 8.12 4.49 1.67; H 7.32 4.21 2.24; H 8.88 4.80 2.28; N 5.36 2.69 1.66; H 4.77 3.24 2.28; H 6.02 2.10 2.19; N 6.10 10.52 2.13; H 5.40 11.01 2.69; H 6.50 9.77 2.69; N -1.08 7.14 1.79; H -0.90 7.93 2.41; H -1.19 6.29 2.35; N 3.24 0.26 1.66; H 2.50 0.74 2.19; H 3.84 -0.27 2.30"}}, {"copies": 11, "per_nm²": 8.8, "each_further_copy_eV": {"rev-vdW-DF2": -0.3, "r²SCAN+rVV10": -0.36, "optB88-vdW": -0.31, "RPBE": 0.38, "range": "0.74 eV, 219% of their mean size (0.06 eV without RPBE)", "signs": "differ, but only by RPBE's"}, "mean_of_all_copies_eV": {"rev-vdW-DF2": -0.54, "r²SCAN+rVV10": -0.55, "optB88-vdW": -0.57, "RPBE": 0.01}, "in_rev-vdW-DF2": {"copies_by_their_bonds": {"N to 1 Mo and 1 Si": 9, "N to 1 Mo": 2}, "bonds_to_the_slab_Å": {"N–Mo": "2.18 to 2.40", "N–Si": "1.83 to 1.89"}, "to_the_nearest_other_copy_Å": "2.90 to 3.31", "mean_bader_charge_e": -0.68, "work_function_eV": 2.79, "largest_move_of_a_slab_atom_Å": 0.31, "the_last_copy_is_bonded": "N to 1 Mo and 1 Si", "the_last_copy's_wavenumbers_cm-1": "260 326 530 703 780 889 1511 3090 3343", "structure_Å": "N 0.21 9.26 1.74; H 0.35 10.10 2.30; H 0.11 8.45 2.35; N 0.32 6.05 1.57; H -0.55 5.88 2.09; H 1.07 6.34 2.20; N 6.16 7.24 1.63; H 5.64 7.91 2.22; H 6.77 6.66 2.23; N -0.15 -0.09 2.11; H -0.58 0.68 2.64; H 0.64 -0.43 2.67; N -0.09 3.13 1.64; H -0.67 3.71 2.27; H 0.49 2.49 2.20; N 3.38 8.61 1.64; H 3.28 7.76 2.22; H 3.78 9.37 2.21; N 4.11 4.74 1.74; H 4.72 4.18 2.34; H 3.47 5.30 2.31; N 7.61 1.68 1.59; H 8.21 1.09 2.17; H 6.95 2.22 2.17; N 3.24 0.30 1.69; H 3.80 -0.25 2.35; H 2.55 0.85 2.20; N -2.52 7.14 2.15; H -1.76 7.66 2.60; H -3.36 7.56 2.58; N 8.16 4.64 1.53; H 8.85 5.20 2.08; H 7.38 4.35 2.13"}}, {"copies": 14, "per_nm²": 11.2, "mean_of_all_copies_eV": {"rev-vdW-DF2": -0.36, "r²SCAN+rVV10": -0.37, "optB88-vdW": -0.4, "RPBE": 0.22}, "in_rev-vdW-DF2": {"copies_by_their_bonds": {"N to 1 Mo and 1 Si": 10, "N to 1 Mo": 3, "N to 1 Si": 1}, "bonds_to_the_slab_Å": {"N–Mo": "2.23 to 2.32", "N–Si": "1.80 to 1.89"}, "to_the_nearest_other_copy_Å": "2.66 to 3.11", "mean_bader_charge_e": -0.68, "work_function_eV": 2.83, "largest_move_of_a_slab_atom_Å": 1.39, "the_last_copy_is_bonded": "N to 1 Mo and 1 Si", "the_last_copy's_wavenumbers_cm-1": "263 320 519 686 719 790 1495 3299 3406", "structure_Å": "N 6.15 7.28 1.57; H 5.65 7.96 2.16; H 6.71 6.66 2.15; N 10.07 1.28 2.74; H 10.67 0.53 3.11; H 9.80 1.93 3.48; N -5.77 10.03 2.21; H -5.52 10.89 2.71; H -4.98 9.41 2.41; N 7.56 1.69 1.48; H 8.26 1.22 2.08; H 6.78 2.12 2.02; N 0.20 6.12 1.57; H -0.73 6.13 2.05; H 0.94 6.44 2.21; N 4.85 4.73 1.82; H 5.47 4.02 2.22; H 4.47 5.30 2.59; N 2.26 4.12 1.83; H 2.32 4.89 2.51; H 2.14 3.25 2.37; N 5.02 2.00 2.26; H 5.14 1.07 2.70; H 4.22 2.39 2.78; N 8.19 4.62 1.57; H 8.92 5.10 2.12; H 7.45 4.28 2.20; N -2.42 7.16 2.14; H -1.92 7.95 2.58; H -3.36 7.23 2.57; N 3.13 0.22 1.50; H 3.69 -0.33 2.17; H 2.38 0.71 2.00; N -0.30 3.33 1.74; H -0.88 4.02 2.25; H 0.35 2.96 2.45; N 0.27 9.21 1.75; H 0.52 10.03 2.31; H 0.15 8.40 2.36; N 3.35 8.62 1.63; H 3.57 9.44 2.20; H 3.24 7.79 2.22"}}, {"copies": 16, "per_nm²": 12.8, "mean_of_all_copies_eV": {"rev-vdW-DF2": -0.27, "r²SCAN+rVV10": -0.28, "optB88-vdW": -0.31, "RPBE": 0.34}, "in_rev-vdW-DF2": {"copies_by_their_bonds": {"N to 1 Mo and 1 Si": 10, "N to 1 Mo": 3, "N to 1 Si": 3}, "bonds_to_the_slab_Å": {"N–Mo": "2.20 to 2.31", "N–Si": "1.81 to 1.90"}, "to_the_nearest_other_copy_Å": "2.58 to 2.90", "mean_bader_charge_e": -0.67, "work_function_eV": 2.93, "largest_move_of_a_slab_atom_Å": 1.32, "the_last_copy_is_bonded": "N to 1 Mo and 1 Si", "the_last_copy's_wavenumbers_cm-1": "349 380 456 662 776 1009 1501 3052 3408", "structure_Å": "N 4.76 1.30 2.09; H 4.94 2.18 2.58; H 3.92 0.93 2.55; N 2.05 7.23 1.55; H 1.44 6.49 2.04; H 2.72 7.61 2.22; N 0.92 4.83 2.13; H 0.02 4.73 2.60; H 1.51 4.10 2.56; N 2.01 1.85 2.43; H 2.83 2.34 2.79; H 1.20 2.09 3.00; N 7.52 1.89 1.53; H 8.20 1.59 2.22; H 6.75 2.36 2.01; N -3.84 6.51 1.66; H -4.53 7.19 2.01; H -3.21 6.37 2.46; N -1.06 6.98 1.66; H -0.99 7.71 2.37; H -1.15 6.07 2.12; N 9.58 4.23 1.56; H 10.05 3.43 2.05; H 9.08 4.74 2.27; N 0.13 9.48 1.63; H 0.26 8.78 2.37; H -0.15 10.44 2.04; N 2.95 10.08 1.51; H 2.28 10.38 2.22; H 3.70 9.55 1.98; N -0.95 2.25 2.27; H -0.85 1.28 2.58; H -0.35 2.84 2.85; N -3.09 9.12 1.52; H -2.36 9.45 2.16; H -3.98 9.02 2.04; N 6.26 9.82 2.12; H 6.91 10.49 2.56; H 5.42 9.86 2.71; N 4.04 4.68 1.54; H 4.72 4.19 2.14; H 3.34 5.17 2.10; N 6.67 4.41 2.73; H 6.27 5.12 3.36; H 7.38 3.91 3.26; N 4.87 7.56 1.51; H 4.28 7.11 2.22; H 5.64 8.09 1.97"}}, {"copies": 17, "per_nm²": 13.6, "mean_of_all_copies_eV": {"rev-vdW-DF2": -0.13, "r²SCAN+rVV10": -0.14, "optB88-vdW": -0.17, "RPBE": 0.49}, "in_rev-vdW-DF2": {"copies_by_their_bonds": {"N to 1 Mo and 1 Si": 11, "N to 1 Si": 3, "N to 1 Mo": 3}, "bonds_to_the_slab_Å": {"N–Mo": "2.16 to 2.43", "N–Si": "1.78 to 1.93"}, "to_the_nearest_other_copy_Å": "2.49 to 2.94", "mean_bader_charge_e": -0.67, "work_function_eV": 2.9, "largest_move_of_a_slab_atom_Å": 1.31, "the_last_copy_is_bonded": "N to 1 Mo and 1 Si", "the_last_copy's_wavenumbers_cm-1": "361 421 503 702 844 1083 1552 2569 3397", "structure_Å": "N 0.17 9.42 1.72; H 0.34 8.69 2.41; H 0.32 10.34 2.15; N 6.93 4.52 2.79; H 6.50 3.62 3.01; H 6.57 5.22 3.44; N -2.38 4.23 1.60; H -1.63 3.71 2.08; H -3.06 4.49 2.33; N -0.90 2.16 2.27; H -1.87 1.99 2.55; H -0.39 1.32 2.54; N 4.10 4.70 1.52; H 4.76 4.21 2.14; H 3.47 5.29 2.08; N -3.82 6.47 1.61; H -4.48 7.14 2.01; H -3.17 6.25 2.39; N 2.09 7.31 1.54; H 1.36 6.70 2.07; H 2.77 7.70 2.20; N 2.15 0.99 2.88; H 2.88 0.40 3.26; H 1.97 1.74 3.54; N 6.10 9.70 2.14; H 6.79 10.24 2.68; H 5.23 9.86 2.65; N 4.88 7.53 1.46; H 4.29 7.10 2.17; H 5.62 8.13 1.93; N 1.48 3.06 1.54; H 0.69 3.01 2.22; H 2.26 3.48 2.06; N 0.72 5.29 2.34; H 1.51 4.88 2.86; H -0.08 4.86 2.81; N -3.10 9.05 1.51; H -2.35 9.36 2.12; H -3.98 8.93 2.04; N -1.11 7.04 1.61; H -1.06 7.77 2.32; H -1.17 6.14 2.08; N 2.96 10.07 1.51; H 2.35 10.42 2.25; H 3.71 9.52 1.94; N 4.85 1.84 2.14; H 4.78 0.93 2.61; H 4.11 2.37 2.60; N 7.43 1.86 1.51; H 8.04 1.56 2.27; H 6.49 2.13 1.93"}}, {"copies": 18, "per_nm²": 14.4, "mean_of_all_copies_eV": {"rev-vdW-DF2": -0.05, "r²SCAN+rVV10": -0.06, "optB88-vdW": -0.08, "RPBE": 0.59}, "in_rev-vdW-DF2": {"copies_by_their_bonds": {"N to 1 Mo and 1 Si": 11, "N to 1 Mo": 4, "N to 1 Si": 3}, "bonds_to_the_slab_Å": {"N–Mo": "2.17 to 2.44", "N–Si": "1.79 to 1.92"}, "to_the_nearest_other_copy_Å": "2.54 to 2.74", "mean_bader_charge_e": -0.67, "work_function_eV": 2.84, "largest_move_of_a_slab_atom_Å": 1.43, "the_last_copy_is_bonded": "N to 1 Mo and 1 Si", "the_last_copy's_wavenumbers_cm-1": "327 406 607 653 927 1051 1533 3159 3282", "structure_Å": "N 9.24 1.34 1.46; H 8.55 1.22 2.19; H 10.22 1.21 1.92; N 3.54 6.05 1.53; H 3.15 5.19 1.97; H 3.87 6.67 2.28; N 0.73 7.48 1.43; H 0.00 7.95 2.01; H 1.26 6.81 1.99; N 11.54 0.30 2.14; H 12.36 0.55 2.70; H 11.28 -0.59 2.57; N 5.99 7.32 1.55; H 6.39 6.68 2.23; H 5.34 7.96 2.02; N 1.50 4.63 2.36; H 1.00 3.98 2.97; H 1.65 5.45 2.97; N -4.24 9.07 2.89; H -3.85 9.69 3.60; H -5.18 8.82 3.19; N 6.06 2.02 2.91; H 6.79 2.73 3.13; H 6.00 1.32 3.65; N 5.81 4.47 1.39; H 6.69 4.42 1.93; H 5.05 4.34 2.06; N -1.68 8.14 2.11; H -2.49 8.36 2.70; H -1.45 7.19 2.45; N -0.05 2.89 1.35; H 0.48 2.16 1.81; H -0.59 3.43 2.03; N -3.62 6.34 1.55; H -2.83 5.98 2.12; H -4.05 7.08 2.09; N 3.41 0.27 1.63; H 3.11 0.99 2.29; H 4.09 -0.33 2.12; N 3.66 2.94 1.46; H 2.74 3.00 1.92; H 4.40 2.86 2.19; N 8.28 3.60 2.32; H 8.43 4.56 2.61; H 8.93 3.04 2.89; N -1.34 5.18 2.30; H -0.34 5.30 2.50; H -1.75 4.52 2.97; N 3.32 8.74 1.65; H 3.49 9.65 2.09; H 2.95 8.09 2.34; N 0.96 10.15 1.69; H 0.12 9.68 2.08; H 1.63 10.13 2.47"}}, {"copies": 19, "per_nm²": 15.2, "mean_of_all_copies_eV": {"rev-vdW-DF2": 0.06, "r²SCAN+rVV10": 0.06, "optB88-vdW": 0.03, "RPBE": 0.71}, "in_rev-vdW-DF2": {"copies_by_their_bonds": {"N to 1 Mo and 1 Si": 10, "N to 1 Si": 5, "N to 1 Mo": 4}, "bonds_to_the_slab_Å": {"N–Mo": "2.16 to 2.31", "N–Si": "1.78 to 1.93"}, "to_the_nearest_other_copy_Å": "2.54 to 2.71", "mean_bader_charge_e": -0.67, "work_function_eV": 3.07, "largest_move_of_a_slab_atom_Å": 1.31, "the_last_copy_is_bonded": "N to 1 Mo and 1 Si", "the_last_copy's_wavenumbers_cm-1": "407 453 583 734 1043 1144 1484 3103 3261", "structure_Å": "N 3.85 3.05 1.46; H 3.06 2.67 2.03; H 4.68 2.93 2.07; N -4.15 9.13 2.83; H -3.59 9.56 3.57; H -5.09 8.94 3.17; N -1.66 8.11 2.05; H -2.48 8.27 2.64; H -1.41 7.16 2.35; N 1.76 1.86 2.42; H 1.32 2.62 2.93; H 1.57 0.98 2.90; N 0.83 10.06 1.62; H -0.03 9.60 1.96; H 1.48 9.97 2.42; N 6.15 1.99 2.78; H 6.87 2.72 3.00; H 6.02 1.33 3.55; N -3.62 6.35 1.47; H -2.81 6.02 2.03; H -4.09 7.08 2.02; N 5.45 10.08 2.12; H 6.18 10.49 2.69; H 4.62 10.61 2.38; N 0.76 7.37 1.40; H 0.10 7.86 2.02; H 1.17 6.55 1.92; N 5.88 4.57 1.37; H 6.78 4.50 1.87; H 5.16 4.47 2.08; N 1.24 4.70 2.07; H 2.13 4.40 2.46; H 0.57 4.05 2.49; N 5.99 7.45 1.48; H 6.36 6.81 2.19; H 5.55 8.31 1.94; N -0.98 2.45 2.29; H -0.32 1.82 2.74; H -0.99 3.34 2.76; N 8.97 1.25 1.44; H 8.28 1.04 2.15; H 9.80 1.71 1.98; N 3.20 8.68 1.56; H 3.45 9.52 2.09; H 2.87 7.97 2.21; N -1.38 5.25 2.27; H -0.41 5.45 2.55; H -1.85 4.73 3.01; N 3.60 6.08 1.54; H 3.45 5.17 1.98; H 3.96 6.73 2.23; N 8.28 3.62 2.28; H 8.42 4.59 2.54; H 8.94 3.08 2.85; N 3.63 0.21 1.60; H 4.26 -0.51 2.00; H 3.37 0.87 2.35"}}], "denser_layers": "With 20 copies PET-MAD's relaxations left no such layer: two copies came within bonding distance (32 starts). DFT didn't try that count. So the last row is where the search ended, and a real layer may saturate before or after it.", "unevenness": "In rev-vdW-DF2 these counts lie above patches of a thinner and a denser layer: 17 (0.36 eV a cell). Either the copies gather into islands, or the denser layer rebuilds the face, or the cell or the search missed a lower arrangement.", "lower_structures": ["In rev-vdW-DF2, with 17 in the cell, a start in which two copies came within bonding distance ended 0.44 eV a cell lower, so that layer is at best metastable.", "In rev-vdW-DF2, with 19 in the cell, a start in which a copy rose out of contact with the slab ended 1.00 eV a cell lower, so that layer is at best metastable."], "whether_the_methods_agree_on_further_copies": {"margin_eV": 0.05, "on_each_member's_sign": {"agree": 2, "disagree": 2, "too_close_to_tell": 1}, "on_each_pair's_order": {"agree": 8, "disagree": 1, "too_close_to_tell": 1}}, "doubts": ["Some of these results are doubtful; see the notes after them."], "notes_on_the_results": {"doubts": ["With 14, 16, 17, 18, 19 in the cell, atoms of the slab move by up to 1.4 Å, which the listed structures don't show. So those energies include a lifting of atoms or a rebuilding of the face, which wasn't searched for itself. They can lie several eV a cell above the lowest, so no further copy's energy is listed between such a row and the next."]}, "run_times": ["a search for a fragment's layers with the learned potential PET-MAD (147 atoms): 6,776 s on 16 vCPUs (AMD EPYC).", "anneals by molecular dynamics, and relaxations with a learned potential, and not DFT, 10 runs (87 to 141 atoms): 107 to 172 s each on one shared H100.", "relaxations with a learned potential, and not DFT, 10 runs (87 to 141 atoms): 1 to 3 s each on one shared H100.", "rev-vdW-DF2 relaxation of a slab in our DFT code, 35 runs (84 to 141 atoms): 23 to 519 s each on 16 vCPUs (AMD EPYC, Intel Xeon).", "rev-vdW-DF2 single point on a slab in our DFT code, with a search for lower electronic states, 12 runs (84 to 141 atoms): 35 to 645 s each on 16 vCPUs (AMD EPYC, Intel Xeon).", "r²SCAN+rVV10 single point on a slab in our DFT code, with a search for lower electronic states, 11 runs (84 to 141 atoms): 133 to 353 s each on 16 vCPUs (AMD EPYC, Intel Xeon).", "optB88-vdW single point on a slab in our DFT code, with a search for lower electronic states, 11 runs (84 to 141 atoms): 41 to 152 s each on 16 vCPUs (AMD EPYC, Intel Xeon).", "RPBE single point on a slab in our DFT code, with a search for lower electronic states, 11 runs (84 to 141 atoms): 24 to 101 s each on 16 vCPUs (AMD EPYC, Intel Xeon).", "rev-vdW-DF2 force constants of an adsorbate by finite differences in our DFT code, 10 runs (87 to 141 atoms): 227 to 604 s each on 16 vCPUs (AMD EPYC, Intel Xeon)."]}